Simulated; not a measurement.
{"formula": "C2H3CuN4", "space_group": "P2_1/c", "property": "orbital make-up of the electronic states", "method": {"name": "r²SCAN+rVV10, with Löwdin's projections of the states", "program": "our DFT code", "known_error": "In our tests on 61 crystals, our DFT code and VASP agreed within 0.05 eV on a centre and 1 point on a share nine times in ten, but another choice of orbitals often changes a share by 10 to 60% of itself, and typically moves a centre by 0.1 eV, or by 0.3 for an early metal's d and 0.7 for a metal's p."}, "notes": ["Our DFT code projects the states on free atoms' orbitals, made orthogonal by Löwdin's method, and our own script averages over energy, so counts and shares are approximate.", "A shell's centre is the mean energy of the middle 80% of its filled states, over all its element's atoms, and its marks are the means around their 10% and 90% points. Its count includes its share of the bonds, so a formally empty shell has one too.", "Energies are from the valence-band top, and states are counted down to −12 eV. A shell may have gaps between its marks, so its centre is a mean and needn't be a level. Weight in a distant band can pull a mark far out, and the centre too.", "The shares of the highest filled and the lowest empty state are means over any states that are degenerate with them. Those within 0.3 eV can differ, since a flatter band nearby can outweigh that state.", "The rest of the states lies in shells that aren't named, such as most elements' outer s, or in no orbital, as between the atoms. Most metals' empty p shells aren't projected on, so their neighbours' counts and shares take in part of that weight.", "The remaining notes are on the crystal's structure and ground state.", "The gap in r²SCAN+rVV10 is typically 20 to 30% too narrow, by our tests."], "caution": "Some of these results are doubtful; see the notes after them.", "values": {"filled_shells": {"Cu 3d": {"electrons_per_atom": 9.7, "centre_eV": -1.01, "lower_mark_eV": -3.2, "upper_mark_eV": -0.3}, "C 2p": {"electrons_per_atom": 2.0, "centre_eV": -6.64, "lower_mark_eV": -10.4, "upper_mark_eV": -2.1}, "N 2p": {"electrons_per_atom": 3.6, "centre_eV": -5.99, "lower_mark_eV": -10.3, "upper_mark_eV": -2.0}, "H 1s": {"electrons_per_atom": 0.5, "centre_eV": -8.33, "lower_mark_eV": -10.7, "upper_mark_eV": -6.2}}, "shares_within_0.3_eV_of_the_valence_band_top_percent": {"Cu 3d": 76, "N 2p": 15, "C 2p": 2, "the rest": 7}, "shares_within_0.3_eV_of_the_conduction_band_bottom_percent": {"C 2p": 33, "N 2p": 31, "H 1s": 4, "Cu 3d": 2, "the rest": 30}, "shares_of_the_highest_filled_state_percent": {"Cu 3d": 74, "N 2p": 16, "C 2p": 2, "the rest": 8}, "shares_of_the_lowest_empty_state_percent": {"C 2p": 34, "N 2p": 30, "H 1s": 3, "Cu 3d": 2, "the rest": 30}}, "structure": {"cell": {"a": 8.082, "b": 10.222, "c": 10.409, "beta": 120.83}, "sites": [["Cu", "4e", 0.1552, 0.1155, 0.1604], ["Cu", "4e", 0.295, 0.6176, 0.4881], ["C", "4e", 0.1158, 0.2435, 0.3994], ["C", "4e", 0.2256, 0.1255, 0.804], ["C", "4e", 0.2728, 0.6157, 0.8669], ["C", "4e", 0.3637, 0.7462, 0.2648], ["N", "4e", 0.0478, 0.132, 0.4298], ["N", "4e", 0.1563, 0.2484, 0.7887], ["N", "4e", 0.1555, 0.1466, 0.9779], ["N", "4e", 0.2278, 0.0605, 0.9151], ["N", "4e", 0.2611, 0.5553, 0.7507], ["N", "4e", 0.3213, 0.6455, 0.683], ["N", "4e", 0.334, 0.7414, 0.8809], ["N", "4e", 0.4166, 0.631, 0.2287], ["H", "4e", 0.0214, 0.6514, 0.0141], ["H", "4e", 0.0369, 0.5789, 0.1639], ["H", "4e", 0.2378, 0.5682, 0.9427], ["H", "4e", 0.273, 0.0844, 0.7327], ["H", "4e", 0.4801, 0.6437, 0.1671], ["H", "4e", 0.5002, 0.5741, 0.3194]], "relaxed_in": "r²SCAN+rVV10", "starting_structure": "a measured one from the Crystallography Open Database"}, "ground_state": {"method": "r²SCAN+rVV10", "program": "our DFT code", "energy_above_hull_meV_per_atom": 148, "magnetic_order": "none"}, "notes_on_the_results": {"notes": ["What a shell has below the lowest energy that is counted, as in the 2s bands of N, O and F, is left out, so its count can be short. That limit may run through a band here, so the marks and centres of C 2p, N 2p and H 1s may depend on it.", "The remaining notes are on the crystal's structure and ground state.", "Its volume ends 9% smaller than in the measured structure from which it began. The calculation leaves out thermal and zero-point expansion."]}, "run_times": {"this_property": ["Our DFT code, r²SCAN+rVV10 single point with density of states (80 atoms, 36 k-points, 294-point k-mesh for the density of states): 5.5 min on 16 vCPUs (Intel Xeon)."]}}